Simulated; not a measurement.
{"formula": "Ba3CuSb2O9", "space_group": "C2/m", "property": "electric field gradients and quadrupole couplings", "method": {"name": "r²SCAN+U (U = 3 eV on Cu)", "program": "dft", "known_error": "In our tests on 74 crystals, none a known magnet or with a U, 83 quadrupole couplings lay typically 10% from the measured ones, but small ones can be far off, and in four salts with nearly degenerate d orbitals Fe's Mössbauer splittings were mostly 1.6 to 3 times too large."}, "notes": ["The gradients are for atoms at rest. Vzz is the tensor's principal value of largest size. A coupling is the size of eQVzz/h, for the isotope's tabulated quadrupole moment Q (Stone, IAEA, INDC(NDS)-0833, 2021). A site's number counts its element's sites in the structure's order.", "Spin–orbit coupling is left out, which can move the gradients at and beside Sb. In our tests it moved some heavy elements' by next to nothing, and Bi's in Bi₂Se₃ by over half.", "The gradients are those of the magnetic state, whose order, uneven filling of the orbitals or slight distortion can give a site a gradient or an asymmetry that the structure's symmetry forbids. Where it makes a site's atoms differ, the largest is given. An NQR line leaves out the hyperfine field of that order, which would split it.", "The remaining notes are on the crystal's structure and ground state.", "In our tests on ten oxides and oxychlorides of divalent Cu, the gap in r²SCAN with a U missed measured ones by 0.4 eV on average, and was from 1.0 too narrow to 0.4 too wide.", "r²SCAN+U can choose the wrong magnetic order, or give one to a crystal that really has none.", "With a U, an order of the d orbitals can distort a crystal far more than it really does."], "caution": "Some of these results are doubtful; see the notes after them.", "values": {"sites": {"Ba1": {"Vzz_1e21_V_per_m2": -5.51, "asymmetry": 0.05, "isotope": "137Ba", "quadrupole_coupling_size_MHz": 31.4, "highest_NQR_line_MHz": 15.7}, "Ba2": {"Vzz_1e21_V_per_m2": 3.23, "asymmetry": 0.36, "isotope": "137Ba", "quadrupole_coupling_size_MHz": 18.4, "highest_NQR_line_MHz": 9.42}, "Cu": {"Vzz_1e21_V_per_m2": 25.5, "asymmetry": 0.09, "Vzz_axis": "towards a neighbouring O", "isotope": "63Cu", "quadrupole_coupling_size_MHz": 136, "highest_NQR_line_MHz": 67.8}, "Sb": {"Vzz_1e21_V_per_m2": 5.08, "asymmetry": 0.98, "isotope": "121Sb", "quadrupole_coupling_size_MHz": 66.7, "highest_NQR_line_MHz": 17.7}, "O1": {"Vzz_1e21_V_per_m2": 13.7, "asymmetry": 0.02, "isotope": "17O", "quadrupole_coupling_size_MHz": 8.46, "highest_NQR_line_MHz": 2.54}, "O2": {"Vzz_1e21_V_per_m2": 13.9, "asymmetry": 0.01, "isotope": "17O", "quadrupole_coupling_size_MHz": 8.62, "highest_NQR_line_MHz": 2.59}, "O3": {"Vzz_1e21_V_per_m2": 12.8, "asymmetry": 0.0, "isotope": "17O", "quadrupole_coupling_size_MHz": 7.93, "highest_NQR_line_MHz": 2.38}, "O4": {"Vzz_1e21_V_per_m2": 11.4, "asymmetry": 0.03, "isotope": "17O", "quadrupole_coupling_size_MHz": 7.06, "highest_NQR_line_MHz": 2.12}}}, "structure": {"cell": {"a": 9.91, "b": 5.827, "c": 7.113, "beta": 92.14}, "sites": [["Ba", "2a", 0, 0, 0], ["Ba", "4i", 0.3355, 0, 0.3451], ["Cu", "2c", 0, 0, 0.5], ["Sb", "4i", 0.3297, 0, 0.8282], ["O", "2b", 0, 0.5, 0], ["O", "4e", 0.25, 0.25, 0], ["O", "4i", 0.1596, 0, 0.6764], ["O", "8j", 0.093, 0.2588, 0.3219]], "relaxed_in": "r²SCAN+U (U = 3 eV on Cu)", "starting_structure": "a calculated one from the Alexandria database"}, "ground_state": {"method": "r²SCAN+U", "program": "dft", "energy_above_hull_meV_per_atom": 7, "magnetic_order": "antiferromagnetic"}, "notes_on_the_results": {"notes": ["By Löwdin's projections, Cu's d orbitals hold 9.21 electrons, and dxy + dx²−y² − (dxz + dyz)/2 − dz² is +0.73, with z along the axis of Vzz. These counts move charge from anions to cations, so they compare only between sites with like neighbours, and to about 0.03 electron. A positive imbalance makes Vzz more positive, but uneven p orbitals, which aren't counted, often outweigh it.", "Where the asymmetry is near 1, Vzz's sign and axis say little.", "The remaining notes are on the crystal's structure and ground state.", "The crystal's relaxation began in space group P-3m1 with 15 atoms in the primitive cell, and didn't keep that symmetry.", "The crystal lies 7 meV per atom above another structure of this formula, one from the Materials Project in space group Cc.", "The electrons with a U may settle in several states, and this is the lowest that a search found in this cell."]}, "run_times": {"this_property": ["r²SCAN+U single point with electric field gradients (30 atoms, 96 k-points, spin-polarised): 58 s on 16 vCPUs (AMD EPYC).", "r²SCAN+U single point (30 atoms, 96 k-points, spin-polarised): 72 s on 16 vCPUs (AMD EPYC).", "Together these used 35 vCPU-minutes."]}}